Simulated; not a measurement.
{"material": "amorphous Si₇₁H₂₄B₅ at 1.995 g/cm³", "nominal_atomic_percent": {"B": 5.0, "H": 24.0, "Si": 71.0}, "how_its_cells_were_made": "Learned potentials (NEPs) cooled 6 melts of about 119 atoms (starting temperature 2100 to 2500 K) at 4.6 to 80 K/ps, at the stated density. Of several coolings of each, the amorphous one of lowest energy was annealed by the learned potential PET-MAD. The amorphous ones were 6 from NEP89. VASP, in r²SCAN+rVV10 without spin, then relaxed each glass's atoms at 0 K. Springs hindered gas molecules from forming while it was hot. The density is an input. So fast a quench leaves far more dangling bonds than a real film has, and the composition may really crystallise or unmix.", "caution": "Some of these results are doubtful; see the notes after them.", "cell": "Number 4 of 6. One cell's values scatter about the glass's.", "atoms_in_the_cell": {"B": 6, "H": 28, "Si": 83}, "structure": {"method": "A learned potential's quench, last relaxed in r²SCAN+rVV10 by our DFT code.", "cubic_cell_side_angstrom": 12.636, "positions_angstrom": {"B": [[2.38, 9.65, 9.41], [12.14, 12.21, 9.1], [2.77, 10.48, 10.94], [4.04, 8.29, 2.21], [1.46, 9.27, 10.92], [11.86, 3.14, 8.51]], "H": [[1.78, 2.61, 9.81], [2.28, 9.79, 11.92], [2.53, 0.93, 0.73], [2.96, 5.85, 0.4], [2.87, 8.28, 1.9], [0.04, 4.16, 11.69], [11.85, 2.47, 9.51], [10.9, 9.02, 11.61], [12.0, 0.99, 11.45], [11.66, 8.43, 1.36], [11.57, 12.62, 0.93], [2.05, 3.58, 0.36], [9.88, 12.15, 6.77], [2.35, 11.61, 11.06], [0.33, 10.4, 3.38], [1.04, 6.86, 0.1], [11.25, 0.37, 9.15], [10.76, 3.36, 8.04], [10.43, 10.04, 1.22], [0.27, 7.34, 3.12], [0.97, 5.38, 5.42], [10.71, 10.75, 4.72], [0.42, 9.82, 11.15], [2.88, 4.5, 10.57], [0.05, 12.03, 10.17], [12.31, 2.35, 1.82], [4.41, 7.05, 1.99], [3.14, 8.75, 9.11]], "Si": [[10.36, 0.7, 6.02], [3.24, 6.3, 8.02], [5.35, 7.25, 8.56], [8.21, 6.96, 12.02], [6.63, 12.1, 6.44], [10.62, 5.85, 5.44], [10.12, 6.0, 10.89], [9.56, 2.66, 3.76], [6.19, 1.64, 12.49], [3.39, 11.81, 3.43], [7.75, 12.56, 10.03], [3.1, 4.47, 0.93], [4.77, 10.39, 11.37], [7.8, 7.64, 3.23], [2.47, 9.41, 5.77], [6.13, 2.0, 3.44], [2.11, 5.61, 9.91], [5.55, 12.63, 10.93], [4.21, 8.68, 4.27], [3.45, 0.74, 5.26], [6.46, 5.28, 9.47], [12.17, 1.81, 6.96], [10.12, 9.8, 10.59], [1.39, 10.88, 4.31], [9.59, 9.86, 5.16], [12.04, 6.89, 9.88], [0.47, 8.77, 8.76], [8.67, 7.66, 8.14], [10.54, 0.55, 3.64], [6.78, 7.48, 6.77], [7.52, 10.92, 8.31], [4.47, 12.44, 7.21], [1.11, 0.14, 8.0], [8.85, 2.47, 5.97], [7.38, 10.94, 4.52], [9.87, 2.66, 0.06], [6.18, 3.01, 8.78], [0.3, 2.59, 4.83], [8.81, 5.44, 8.92], [3.11, 4.62, 3.28], [1.19, 0.29, 5.61], [9.96, 7.77, 4.15], [7.63, 8.56, 1.08], [1.55, 7.68, 7.0], [3.27, 3.97, 7.15], [0.04, 6.01, 6.59], [0.16, 4.91, 8.68], [1.22, 7.29, 11.32], [11.56, 7.44, 2.46], [8.12, 8.51, 10.26], [2.39, 0.92, 2.22], [6.68, 1.73, 5.7], [8.33, 2.11, 9.19], [5.36, 9.39, 1.01], [5.32, 3.79, 0.4], [7.97, 2.86, 11.4], [9.3, 11.71, 11.61], [10.91, 0.59, 12.37], [11.06, 5.24, 1.79], [6.63, 5.72, 3.62], [2.5, 2.06, 8.64], [2.69, 10.89, 7.75], [11.3, 4.44, 12.22], [1.97, 4.1, 5.19], [9.03, 10.49, 0.99], [9.04, 3.86, 1.88], [0.09, 1.32, 2.84], [5.54, 3.55, 6.63], [8.63, 12.03, 2.72], [6.94, 5.31, 5.89], [6.74, 3.91, 2.25], [5.54, 11.2, 2.52], [9.06, 4.65, 6.72], [4.63, 1.24, 9.12], [9.51, 9.74, 7.49], [6.87, 5.0, 11.71], [11.29, 4.15, 3.91], [3.81, 2.34, 3.53], [6.06, 9.38, 9.62], [4.45, 6.49, 3.63], [6.7, 0.48, 1.85], [11.43, 10.39, 8.68], [6.48, 8.78, 4.82]]}}, "density": {"method": "It's an input.", "g_per_cm3": 2.0}, "pressure": {"method": "The static pressure at that density, in r²SCAN+rVV10 by our DFT code.", "known_error": "It was within 1.5 GPa of VASP's in 19 films. It depends on the quench, and isn't a prediction of a deposited film's stress.", "gpa": -0.5}, "thermal_conductivity": {"method": "Calculated by the harmonic theory of Allen and Feldman, in r²SCAN+rVV10 without spin, by our plane-wave PAW DFT code. That relaxed the cell's atoms again at its volume, to 0.003 eV/Å, and found its force constants by perturbation theory, at 500 eV and the k-point (¼, ¼, ¼). They were interpolated to 4×4×4 wavevectors. The long-ranged forces of the Born charges are left out in this cell, where the filled and empty levels at that k-point, which may be a defect's, lie within 0.5 eV, and the levels there are smeared by 0.05 eV. A mode's diffusivity sums its couplings to the others by the heat flux, and we gave that sum's delta function a Gaussian's standard deviation of 1.1 meV, which is four spacings of the lower half of the modes. The modes have Bose–Einstein statistics, and the structure is frozen at every temperature. Anharmonicity, the long free paths of sound waves, any electrons' heat and a film's interfaces are left out.", "known_error": "It failed its check, and can read far too low. For 17 films of silicon nitride, silicon and carbon at room temperature, it gave a median 0.7 of the measured value, and 0.4 to 1.0 for eight in ten. It told them apart no better than one constant does. Hydrogenated silicon came out at a third of the measured value, and a bulk diamond-like carbon at under a tenth. Three carbon films read 0.8 to 1.5 at room temperature, and 0.4 to 0.9 at 100 K.", "cautions": ["Some of these results are doubtful; see the notes after them."], "at_300_k_w_per_m_k": 0.511, "along_x_y_and_z_at_300_k_w_per_m_k": [0.451, 0.616, 0.466], "by_temperature_w_per_m_k": {"100 K": 0.322, "150 K": 0.411, "200 K": 0.462, "250 K": 0.492, "300 K": 0.511, "400 K": 0.532, "500 K": 0.543, "600 K": 0.549}, "notes_on_the_results": {"cautions": ["In this cell, halving or doubling the Gaussian changes the value at 100 K by 10%."]}}, "notes_on_the_results": {"caution": ["Some or all of this glass's cells have partly unmixed, into domains about as wide as a cell. So the values can depend on the cell's size, and needn't be a uniform glass's."]}, "run_times": ["r²SCAN+rVV10 relaxation, perturbation theory and Allen–Feldman sums in our DFT code (117 atoms): 1,625 s on 16 vCPUs (AMD EPYC)."]}